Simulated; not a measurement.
{"formula": "Rh3Ge2", "space_group": "Cmcm", "property": "plasma frequency and Fermi velocity", "method": {"name": "r²SCAN", "program": "The DFT code and BoltzTraP2 26.3.1", "known_error": "In our tests on 28 metals, its plasma frequencies missed the measured ones by 13% in the median and were mostly too high, most of all in the magnets Fe and FeSn, at 1.7 and 2.6 times the measured."}, "notes": ["BoltzTraP2 interpolated the bands from 648 irreducible k-points. The sums over the Fermi surface are at 300 K, without spin–orbit coupling. The plasma frequency is Drude's, unscreened. All electrons are taken to have one mean free path λ, which isn't calculated. Correlations that make electrons heavier are left out."], "structure": {"cell": {"a": 2.998, "b": 12.594, "c": 7.733}, "sites": [["Rh", "4c", 0, 0.4633, 0.25], ["Rh", "8f", 0, 0.3429, 0.561], ["Ge", "4a", 0, 0, 0], ["Ge", "4c", 0, 0.2679, 0.25]], "relaxed_in": "r²SCAN", "starting_structure": "a calculated one from the Open Quantum Materials Database"}, "values": {"plasma_frequency_eV": 3.31, "rms_fermi_velocity_1e5_m_per_s": 3.29, "resistivity_times_mean_free_path_1e-16_ohm_m2": 16.7, "lowest_plasma_frequency_eV": 2.35, "highest_plasma_frequency_eV": 4.46, "resistivity_times_mean_free_path_along_best_axis_1e-16_ohm_m2": 9.85, "resistivity_times_mean_free_path_along_worst_axis_1e-16_ohm_m2": 35.6}, "ground_state": {"method": "r²SCAN", "program": "dft", "energy_above_hull_meV_per_atom": 34, "magnetic_order": "none"}, "notes_on_the_results": {"notes": ["The plasma frequency is 4.46 eV along a, 2.75 along c and 2.35 along b, with a root mean square of 3.31. On their own k-mesh, these sums have 0.57 states per eV and atom at the Fermi level.", "The resistivity times λ is 9.85 × 10⁻¹⁶ Ω m² along a, 20.0 along c and 35.6 along b, with a harmonic mean of 16.7.", "The remaining notes are on the crystal's structure and ground state.", "The crystal lies 34 meV per atom above another structure of this formula, one built by analogy with a form of Rh₃Si₂, in space group P-3m1."]}, "run_times": {"this_property": ["r²SCAN single point with band energies, 5 runs (10 atoms, 375 k-points): from 7 s (bands at 102 k-points) to 14 s (bands at 648 k-points) on 16 vCPUs (AMD EPYC), summing to 53 s.", "BoltzTraP2, band interpolation and Boltzmann transport, 3 runs (10 atoms, 8 bands): from 4 s (102 irreducible k-points) to 7 s (648 irreducible k-points) on 4 vCPUs (AMD EPYC), summing to 15 s.", "Together these used 15 vCPU-minutes."]}}